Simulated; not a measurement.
{"formula": "Mg2V3O8", "space_group": "C2/m", "property": "infrared spectrum", "method": {"name": "r²SCAN+U (U = 1 eV on V), from the harmonic vibrations at Γ and the Born charges, with those charges from Berry phases, and with the electronic permittivity in HSE06", "program": "dft", "known_error": "In our tests of r²SCAN on 200 measured infrared and Raman lines of 41 crystals, half of the frequencies were within 1.6% and nine in ten within 7%, soft ones worst, but no intensity was compared with a measurement; none of those tests was on a magnet."}, "notes": ["In our tests HSE06's electronic permittivity was 5% below the measured one in MnO, and 7 to 25% below PBEsol+U's in four oxides.", "By symmetry, the optical modes are 10Ag + 8Bg, seen in Raman spectra alone; and 7Au + 11Bu, seen in infrared spectra alone.", "Only a few kinds of bond are examined in naming a mode's motion, so it may also stretch others.", "The magnetic order has less symmetry than the atoms, and the modes are averaged over its domains, so any splitting that it causes is left out.", "The lines are at their harmonic, transverse frequencies. Stability away from Γ wasn't calculated. Intensities are areas, averaged over directions and for a mole of the formula as it's written. A relative one has the largest as 100, and is null where symmetry forbids the line. Brackets give the direction of the field that is absorbed. Only the main shares of the kinetic energy are given.", "The remaining notes are on the crystal's structure and ground state.", "r²SCAN+U can choose the wrong magnetic order, or give one to a crystal that really has none.", "A U can give moments to a compound with one d electron that really has none, as it does the metal SrVO₃, and VO₂, whose ions really pair."], "caution": "Some of these results are doubtful; see the notes after them.", "values": {"infrared_active_lines": 18, "strongest_line_cm-1": 299, "its_intensity_km_per_mol": 2428, "total_intensity_km_per_mol": 14678, "highest_polar_longitudinal_frequency_cm-1": 853, "lines": [{"frequency_cm-1": 165, "symmetry": "Bu (⊥ b)", "relative_intensity": 33, "raman_active": false, "kinetic_energy": "V 87%"}, {"frequency_cm-1": 170, "symmetry": "Bg", "relative_intensity": null, "raman_active": true, "kinetic_energy": "V 63%, Mg 31%"}, {"frequency_cm-1": 227, "symmetry": "Ag", "relative_intensity": null, "raman_active": true, "kinetic_energy": "O 72%, Mg 25%"}, {"frequency_cm-1": 227, "symmetry": "Au (∥ b)", "relative_intensity": 0, "raman_active": false, "kinetic_energy": "Mg 51%, V 41%"}, {"frequency_cm-1": 229, "symmetry": "Bg", "relative_intensity": null, "raman_active": true, "kinetic_energy": "V 68%, Mg 18%"}, {"frequency_cm-1": 231, "symmetry": "Bu (⊥ b)", "relative_intensity": 91, "raman_active": false, "kinetic_energy": "O 60%, V 24%, Mg 16%"}, {"frequency_cm-1": 245, "symmetry": "Ag", "relative_intensity": null, "raman_active": true, "kinetic_energy": "Mg 56%, V 24%, O 20%"}, {"frequency_cm-1": 265, "symmetry": "Bu (⊥ b)", "relative_intensity": 10, "raman_active": false, "kinetic_energy": "Mg 77%, V 17%"}, {"frequency_cm-1": 272, "symmetry": "Ag", "relative_intensity": null, "raman_active": true, "kinetic_energy": "Mg 78%, O 18%"}, {"frequency_cm-1": 273, "symmetry": "Au (∥ b)", "relative_intensity": 2, "raman_active": false, "kinetic_energy": "V 62%, Mg 26%"}, {"frequency_cm-1": 285, "symmetry": "Bg", "relative_intensity": null, "raman_active": true, "kinetic_energy": "O 98%"}, {"frequency_cm-1": 299, "symmetry": "Bu (⊥ b)", "relative_intensity": 100, "raman_active": false, "kinetic_energy": "O 58%, Mg 33%"}, {"frequency_cm-1": 327, "symmetry": "Au (∥ b)", "relative_intensity": 88, "raman_active": false, "kinetic_energy": "O 77%, V 18%"}, {"frequency_cm-1": 331, "symmetry": "Bg", "relative_intensity": null, "raman_active": true, "kinetic_energy": "Mg 40%, V 33%, O 27%"}, {"frequency_cm-1": 340, "symmetry": "Au (∥ b)", "relative_intensity": 41, "raman_active": false, "kinetic_energy": "O 89%", "motion": "stretches V–O"}, {"frequency_cm-1": 342, "symmetry": "Bu (⊥ b)", "relative_intensity": 21, "raman_active": false, "kinetic_energy": "O 52%, Mg 28%, V 20%"}, {"frequency_cm-1": 360, "symmetry": "Ag", "relative_intensity": null, "raman_active": true, "kinetic_energy": "V 45%, Mg 38%, O 18%"}, {"frequency_cm-1": 364, "symmetry": "Bu (⊥ b)", "relative_intensity": 7, "raman_active": false, "kinetic_energy": "O 85%"}, {"frequency_cm-1": 391, "symmetry": "Bg", "relative_intensity": null, "raman_active": true, "kinetic_energy": "O 91%"}, {"frequency_cm-1": 401, "symmetry": "Ag", "relative_intensity": null, "raman_active": true, "kinetic_energy": "O 99%"}, {"frequency_cm-1": 446, "symmetry": "Ag", "relative_intensity": null, "raman_active": true, "kinetic_energy": "O 98%"}, {"frequency_cm-1": 452, "symmetry": "Au (∥ b)", "relative_intensity": 53, "raman_active": false, "kinetic_energy": "O 92%", "motion": "stretches V–O"}, {"frequency_cm-1": 453, "symmetry": "Bu (⊥ b)", "relative_intensity": 7, "raman_active": false, "kinetic_energy": "V 58%, O 40%"}, {"frequency_cm-1": 466, "symmetry": "Bg", "relative_intensity": null, "raman_active": true, "kinetic_energy": "O 89%", "motion": "stretches V–O"}, {"frequency_cm-1": 492, "symmetry": "Bg", "relative_intensity": null, "raman_active": true, "kinetic_energy": "O 91%", "motion": "stretches V–O"}, {"frequency_cm-1": 498, "symmetry": "Bu (⊥ b)", "relative_intensity": 4, "raman_active": false, "kinetic_energy": "O 95%", "motion": "stretches V–O"}, {"frequency_cm-1": 525, "symmetry": "Au (∥ b)", "relative_intensity": 8, "raman_active": false, "kinetic_energy": "O 86%", "motion": "stretches V–O"}, {"frequency_cm-1": 561, "symmetry": "Ag", "relative_intensity": null, "raman_active": true, "kinetic_energy": "O 93%", "motion": "stretches V–O"}, {"frequency_cm-1": 570, "symmetry": "Bu (⊥ b)", "relative_intensity": 96, "raman_active": false, "kinetic_energy": "O 55%, V 39%", "motion": "stretches V–O"}, {"frequency_cm-1": 630, "symmetry": "Bg", "relative_intensity": null, "raman_active": true, "kinetic_energy": "O 84%", "motion": "stretches V–O"}, {"frequency_cm-1": 635, "symmetry": "Au (∥ b)", "relative_intensity": 2, "raman_active": false, "kinetic_energy": "O 97%", "motion": "stretches V–O"}, {"frequency_cm-1": 637, "symmetry": "Bu (⊥ b)", "relative_intensity": 15, "raman_active": false, "kinetic_energy": "O 87%", "motion": "stretches V–O"}, {"frequency_cm-1": 642, "symmetry": "Ag", "relative_intensity": null, "raman_active": true, "kinetic_energy": "O 87%", "motion": "stretches V–O"}, {"frequency_cm-1": 703, "symmetry": "Ag", "relative_intensity": null, "raman_active": true, "kinetic_energy": "O 100%", "motion": "stretches V–O"}, {"frequency_cm-1": 708, "symmetry": "Bu (⊥ b)", "relative_intensity": 27, "raman_active": false, "kinetic_energy": "O 75%, V 25%", "motion": "stretches V–O"}, {"frequency_cm-1": 723, "symmetry": "Ag", "relative_intensity": null, "raman_active": true, "kinetic_energy": "O 95%", "motion": "stretches V–O"}]}, "structure": {"cell": {"a": 10.41, "b": 5.891, "c": 4.78, "beta": 111.38}, "sites": [["Mg", "4i", 0.2724, 0, 0.8414], ["V", "2a", 0, 0, 0], ["V", "4h", 0, 0.2765, 0.5], ["O", "4i", 0.1053, 0, 0.4023], ["O", "4i", 0.3922, 0, 0.5847], ["O", "8j", 0.116, 0.2263, 0.8941]], "relaxed_in": "r²SCAN+U (U = 1 eV on V)", "starting_structure": "a calculated one from the Alexandria database"}, "ground_state": {"method": "r²SCAN+U", "program": "dft", "energy_above_hull_meV_per_atom": 51, "magnetic_order": "antiferromagnetic"}, "notes_on_the_results": {"notes": ["The second strongest line, at 570 cm⁻¹, is 96% as strong as the strongest, so a small error could make them change places.", "The Born charges, as means over directions and each element's atoms, are 2.46 for Mg, 4.51 for V and −2.31 for O. A line's dipole needn't follow from the mean Born charges, since their principal values run from 2.00 to 3.23 for Mg, from 2.06 to 8.02 for V and from −3.63 to −1.20 for O.", "The remaining notes are on the crystal's structure and ground state.", "Another structure of this formula, one from the Materials Project in space group P31c, lies 8 meV per atom below the crystal."]}, "run_times": {"this_property": ["r²SCAN+U finite-difference Γ-point phonons with their ground state (26 atoms, 96 k-points, spin-polarised): 1.9 h on 16 vCPUs (AMD EPYC).", "r²SCAN+U single point with Berry-phase polarisation, 40 runs (26 atoms, 224 k-points, spin-polarised): 4.4 to 9.2 min each on 16 vCPUs, summing to 4.3 h.", "HSE06 single point (26 atoms, 32 k-points, spin-polarised): 7.7 min on 16 vCPUs (AMD EPYC).", "HSE06 DFPT permittivity and Born charges with their ground state (26 atoms, 32 k-points, spin-polarised): 67 min on 32 vCPUs (AMD EPYC).", "Together these used 136 vCPU-hours."]}}